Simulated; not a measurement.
{"formula": "YIn3Se6", "space_group": "P2_1/m", "property": "electric field gradients and quadrupole couplings", "method": {"name": "r²SCAN+rVV10", "program": "dft", "known_error": "In our tests on 74 crystals, 83 quadrupole couplings of various elements lay typically 10% from the measured ones, and within 25% four times in five, though small ones can be far off."}, "notes": ["The gradients are for atoms at rest. Vzz is the tensor's principal value of largest size. A coupling is the size of eQVzz/h, for the isotope's tabulated quadrupole moment Q (Stone, IAEA, INDC(NDS)-0833, 2021). A site's number counts its element's sites in the structure's order.", "Spin–orbit coupling is left out, which can move the gradients at and beside In. In our tests it moved some heavy elements' by next to nothing, and Bi's in Bi₂Se₃ by over half."], "caution": "Some of these results are doubtful; see the notes after them.", "values": {"sites": {"Y": {"Vzz_1e21_V_per_m2": 2.39, "asymmetry": 0.24}, "In1": {"Vzz_1e21_V_per_m2": -5.86, "asymmetry": 0.39, "Vzz_axis": "towards a neighbouring Se", "isotope": "115In", "quadrupole_coupling_size_MHz": 109, "highest_NQR_line_MHz": 18.0}, "In2": {"Vzz_1e21_V_per_m2": -2.83, "asymmetry": 0.55, "Vzz_axis": "along b", "isotope": "115In", "quadrupole_coupling_size_MHz": 52.8, "highest_NQR_line_MHz": 8.58}, "In3": {"Vzz_1e21_V_per_m2": 2.88, "asymmetry": 0.56, "Vzz_axis": "along c", "isotope": "115In", "quadrupole_coupling_size_MHz": 53.8, "highest_NQR_line_MHz": 8.73}, "Se1": {"Vzz_1e21_V_per_m2": -11.4, "asymmetry": 0.4}, "Se2": {"Vzz_1e21_V_per_m2": -18.2, "asymmetry": 0.39}, "Se3": {"Vzz_1e21_V_per_m2": 8.63, "asymmetry": 0.2}, "Se4": {"Vzz_1e21_V_per_m2": -6.22, "asymmetry": 0.07}, "Se5": {"Vzz_1e21_V_per_m2": -1.58, "asymmetry": 0.94}, "Se6": {"Vzz_1e21_V_per_m2": -5.25, "asymmetry": 0.78}}}, "structure": {"cell": {"a": 11.321, "b": 4.01, "c": 11.721, "beta": 112.03}, "sites": [["Y", "2e", 0.2029, 0.25, 0.0496], ["In", "2e", 0.3339, 0.25, 0.4393], ["In", "2e", 0.5966, 0.25, 0.1698], ["In", "2e", 0.9779, 0.25, 0.7046], ["Se", "2e", 0.1057, 0.25, 0.4561], ["Se", "2e", 0.237, 0.25, 0.7974], ["Se", "2e", 0.5608, 0.25, 0.3949], ["Se", "2e", 0.5906, 0.25, 0.93], ["Se", "2e", 0.759, 0.25, 0.7464], ["Se", "2e", 0.9654, 0.25, 0.1012]], "relaxed_in": "r²SCAN+rVV10", "starting_structure": "a calculated one from the Alexandria database"}, "ground_state": {"method": "r²SCAN+rVV10", "program": "dft", "energy_above_hull_meV_per_atom": 26, "magnetic_order": "none"}, "notes_on_the_results": {"notes": ["By Löwdin's projections, In1's p orbital along the axis of Vzz holds 0.55 electrons, and the two across it 0.52 each on average; In2's p orbital along the axis of Vzz holds 0.53 electrons, and the two across it 0.53 each on average; In3's p orbital along the axis of Vzz holds 0.53 electrons, and the two across it 0.54 each on average. These counts move charge from anions to cations, so they compare only between sites with like neighbours, and to about 0.03 electron. In our tests an imbalance of under 0.2 electron followed the gradient poorly.", "Where the asymmetry is near 1, Vzz's sign and axis say little.", "The remaining notes are on the crystal's structure and ground state.", "At its size, the gap in r²SCAN+rVV10 is typically 20 to 40% too narrow, by our tests, and can be under half the real one."]}, "run_times": {"this_property": ["r²SCAN+rVV10 single point with electric field gradients (20 atoms, 84 k-points): 16 s on 16 vCPUs (AMD EPYC).", "r²SCAN+rVV10 single point (20 atoms, 84 k-points): 16 s on 16 vCPUs (AMD EPYC).", "Together these used 8.5 vCPU-minutes."]}}